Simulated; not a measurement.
{"formula": "Cs4PbBr6", "space_group": "R-3c", "property": "relaxed structure and ground state", "method": {"name": "revPBE", "program": "dft", "in_general": "The crystal is relaxed with density functional theory in a plane-wave PAW code, using revPBE, a GGA functional, with spin. DFT starts from a learned potential's guess (PET-MAD or PET-OMat) where that lies near the starting structure, and from the starting structure too where the guess goes far. A few collinear magnetic orders are tried wherever a moment survives, and the relaxation keeps the starting symmetry unless such an order lowers it. All this is at 0 K, for perfectly ordered crystals, without zero-point energy, spin–orbit coupling, a Hubbard U or long-range dispersion forces.", "caveats": ["Spin–orbit coupling, which is left out, may narrow this gap. In our tests on 186 insulators with lead, pooled over methods from PBE and r²SCAN to hybrids and G₀W₀, it took 0.3 eV off the gap in the median, and up to 1.4."]}, "structure": {"cell": {"a": 14.563, "c": 17.987}, "sites": [["Cs", "6a", 0, 0, 0.25], ["Cs", "18e", 0.3765, 0, 0.25], ["Pb", "6b", 0, 0, 0], ["Br", "36f", 0.0303, 0.1873, 0.3998]], "relaxed_in": "revPBE", "starting_structure": "a measured one from the Crystallography Open Database", "before_relaxation": {"space_group": "R-3c", "cell": {"a": 13.722, "c": 17.299}, "sites": [["Cs", "6a", 0, 0, 0.25], ["Cs", "18e", 0.3751, 0, 0.25], ["Pb", "6b", 0, 0, 0], ["Br", "36f", 0.029, 0.1926, 0.3985]]}}, "values": {"volume_Å3_per_atom": 50.05, "density_g_per_cm3": 3.67, "formation_energy_eV_per_atom": -1.595, "band_gap_eV": 4.02, "least_direct_gap_eV": 4.04, "magnetic_order": "none"}, "measured": ["Measured at an unlisted temperature: a = 13.722 Å and c = 17.299 Å (Chemistry of Materials, 2017; COD 4002857). The relaxed volume is 17.1% larger. In the measured cell, the relaxed fractional coordinates put every atom within 0.09 Å of its measured place."], "notes_on_the_results": {"notes": ["Relaxed Cs₄PbBr₆: space group R-3c, 22 atoms in the primitive cell, 50.05 Å³ per atom, 3.67 g/cm³", "Neighbours: Cs1 has 6 Br at 3.70 Å [distorted CsBr₆ trigonal prism]. Cs2 has 8 Br at 3.88 to 4.06 Å. Pb has 6 Br at 3.11 Å [PbBr₆ octahedron]. Br has 1 Pb at 3.11 Å and 5 Cs at 3.70 to 4.06 Å.", "Formation energy: −1.595 eV per atom, from bcc Cs (space group Im-3m), fcc Pb (space group Fm-3m) and solid Br₂ (space group Cmce).", "Magnetism: no moments survive from a start with parallel spins.", "Band gap (revPBE): 4.02 eV, indirect, from the zone-boundary point k = (0, 0, 1.5) to Γ. The least direct gap is 4.04 eV, at Γ. Spin–orbit coupling, which is left out, may narrow this gap. In our tests on 186 insulators with lead, pooled over methods from PBE and r²SCAN to hybrids and G₀W₀, it took 0.3 eV off the gap in the median, and up to 1.4. Here k is in the reciprocal axes of the conventional cell."]}, "run_times": {"this_calculation": ["The learned potential PET-MAD, first guess at the structure, which DFT may not use (22 atoms): 13 s on 4 vCPUs (AMD EPYC).", "revPBE single point (22 atoms, 3×3×3 k-mesh, spin-polarised): 63 s on 4 vCPUs (Intel Xeon).", "revPBE relaxation, 2 runs (22 atoms): 9 s (54 k-points, 2 steps) and 13 s (3×3×3 k-mesh, 7 steps) on 16 vCPUs (AMD EPYC).", "revPBE single point with band energies, 4 runs (22 atoms, 3×3×3 k-mesh): from 8 s (bands at 15 k-points) to 18 s (bands at 24 k-points) on 16 vCPUs, summing to 46 s.", "Together these used 23 vCPU-minutes."]}}